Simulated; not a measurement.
{"formula": "Gd2Te4SO14", "space_group": "P-1", "property": "refractive index and optical absorption", "method": {"name": "r²SCAN by independent particles, moved to HSE06's gap, without excitons, local fields, phonons or spin–orbit coupling", "program": "dft", "known_error": "We have no test on magnets, and in our tests on 54 other crystals with direct gaps over 1.2 eV, it missed the refractive index measured below the gap by 3% on average."}, "notes": ["Coordinates of k are in the reciprocal axes of the conventional cell.", "The remaining notes are on the crystal's structure and ground state.", "The gap in r²SCAN is typically 20 to 30% too narrow, by our tests.", "r²SCAN can choose the wrong magnetic order, or give one to a crystal that really has none."], "caution": "The crystal's structure or ground state is in some doubt; see the notes after the results.", "values": {"refractive_index_at_long_wavelengths": 1.97, "electronic_permittivity": 3.88, "refractive_index_at_589_nm": 2.01, "refractive_index_at_589_nm_by_polarisation": {"at 17° from b": 1.95, "at 41° from c": 2.02, "at 20° from a": 2.07}, "birefringence_at_long_wavelengths": 0.104, "birefringence_at_589_nm": 0.115, "abbe_number": 31, "onset_of_direct_absorption_at_1_per_μm_eV": 4.96, "onset_above_band_gap_eV": 0.08, "onset_of_direct_absorption_at_10_per_μm_eV": 5.21, "direct_absorption_at_589_nm_per_μm": 0, "efficiency_of_an_ideal_solar_cell_0.5_μm_thick_by_direct_absorption_percent": 0.0}, "structure": {"cell": {"a": 6.893, "b": 9.419, "c": 10.004, "alpha": 90.07, "beta": 72.78, "gamma": 88.22}, "sites": [["Gd", "2i", 0.1324, 0.197, 0.4189], ["Gd", "2i", 0.2594, 0.9761, 0.7198], ["Te", "2i", 0.1261, 0.2523, 0.0432], ["Te", "2i", 0.2599, 0.8933, 0.2153], ["Te", "2i", 0.4281, 0.6371, 0.8592], ["Te", "2i", 0.4432, 0.6951, 0.458], ["S", "2i", 0.0213, 0.4541, 0.7169], ["O", "2i", 0.0193, 0.9222, 0.3661], ["O", "2i", 0.0344, 0.3823, 0.5832], ["O", "2i", 0.0828, 0.1221, 0.1921], ["O", "2i", 0.0879, 0.4057, 0.2794], ["O", "2i", 0.09, 0.6293, 0.1621], ["O", "2i", 0.1822, 0.1157, 0.9045], ["O", "2i", 0.2197, 0.8051, 0.5629], ["O", "2i", 0.2304, 0.4791, 0.7228], ["O", "2i", 0.2254, 0.7804, 0.8864], ["O", "2i", 0.3671, 0.1631, 0.5599], ["O", "2i", 0.3895, 0.7317, 0.2813], ["O", "2i", 0.3987, 0.0238, 0.2913], ["O", "2i", 0.4207, 0.2543, 0.0451], ["O", "2i", 0.4453, 0.3137, 0.3258]], "relaxed_in": "r²SCAN", "starting_structure": "a measured one from the Crystallography Open Database"}, "ground_state": {"method": "r²SCAN", "program": "dft", "energy_above_hull_meV_per_atom": 0, "magnetic_order": "ferrimagnetic", "kind_of_order_is_decided_in_this_method": false}, "notes_on_the_results": {"notes": ["Every transition is moved up by 0.91 eV, which makes the least direct gap 4.90 eV, as in HSE06. That is also its band gap, to within 0.02 eV.", "The transition across r²SCAN's least direct gap, at a point near k = (−0.43, 0.22, 0.27), is weak: its Kane energy 2|p|²/m is 0.07 eV, as a mean over polarisations. The first transition at that point whose mean Kane energy is 1 eV or more lies 0.38 eV higher.", "Some polarisation reaches 1 per μm at 4.93 eV, and at 5.11 eV all of them do, a spread of 0.18 eV. The first polarisation lies at 44° from c and the last at 31° from b, 78° apart.", "Up to 12 eV, the mean ε₂, smoothed by 0.1 eV, has a peak of 4.5 at 7.0 eV.", "In a magnet one shift for all transitions is crude, and those within an ion's own shell, which colour many such crystals, are missing. Local fields, which are strong in a molecule or a molecular ion, would lower the index most along its bonds, and can halve the birefringence. If p, d or f levels of Te form a band edge, spin–orbit coupling mixes them, which can brighten a weak or forbidden transition, though not one that parity forbids, and can shrink the spread between polarisations. r²SCAN misplaces the f levels of Gd, so the transitions from or to them are unreliable.", "The onsets share the error of HSE06's gap. In our tests on crystals other than halides to which it gave 4 to 6 eV, HSE06 missed 14 measured band gaps by 0.4 eV on average, nearly always too narrow, and 28 edges of absorption by as much, either way.", "The remaining notes are on the crystal's structure and ground state.", "The magnetic order is undecided, since the lowest states are too close to rank with confidence. Its opposed Gd moments are equal, as in an antiferromagnet, and it counts as ferrimagnetic only because no symmetry relates their sites."]}, "run_times": {"this_property": ["HSE06 single point with band energies (42 atoms, 12 k-points, bands at 8 k-points, spin-polarised): 1.8 min on 32 vCPUs (AMD EPYC).", "r²SCAN single point with independent-particle optics (42 atoms, 72 k-points, 36-point k-mesh for the optics, 368 bands, k·p interpolation between the k-points, spin-polarised): 4.6 min on 16 vCPUs (AMD EPYC).", "r²SCAN single point with independent-particle optics (42 atoms, 72 k-points, 1 k-point for the optics, 122 empty bands, spin-polarised): 4.5 min on 16 vCPUs (AMD EPYC).", "Together these used 3.4 vCPU-hours."]}}